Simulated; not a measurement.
{"material": "amorphous SiO₂/largely crystalline HfO₂ with an oxide layer of 50% Tl and 50% Y", "family": "dipole layers between amorphous silica and largely crystalline hafnia", "design": {"dopant": "Y", "codopant": "Tl", "share": 50}, "added_cations_1e14_per_cm2": {"Tl": 3.63, "Y": 3.63}, "method": "Learned potentials made this structure. NEP89 quenched the two films, and PET-MAD relaxed them, and then, with every mass set to 25 u, melted the middle of the stack at 5000 K, held it at 3200 K for 4.5 ps, cooled it to 1400 K in 9 ps and then to 100 K, and relaxed it. r²SCAN at 500 eV (PAW, Γ point, dipole correction) then relaxed it for up to 12 steps, towards 0.12 eV/Å. Atoms tagged 0 stayed where the potentials put them, and those tagged 2 moved as one body. The undoped stacks' and crystalline oxides' values were calculated beforehand in the DFT code, with the same PAW files. A threshold shift is the vacuum step of a blank, which is the same stack with a layer of HfO₂, less this stack's.", "check_against_measurements": "This method missed its check: for six elements, differences between mean shifts were 0.32 V off, where 0.25 was allowed and predicting no change gives 0.44. That supports a large change's direction, and not its size. The other quantities are unchecked. No measured shift was compared for Tl. Measured with Y alone, in other stacks: −0.14 V for 0.1 nm of its oxide, and −0.22 V for 0.7 nm (Zheng et al., IEEE Transactions on Electron Devices, 2022).", "limits": "There is no silicon channel, gate metal or fixed charge, and the layer was put at the interface by hand. The potentials have no explicit long-range electrostatics. PET-MAD's energies favour large dipoles more than r²SCAN's do, so it probably exaggerates differences between layers. The slab's free faces can set its gap. The melt's height is fixed by an assumed volume for each oxide, which the added thickness mostly repeats.", "note": "This is one small glass. Its step scatters from glass to glass by 0.6 to 1.2 V, depending on the layer, so only the mean of many is a prediction. A state's shares are as the DFT code divides it among the atoms, and another division would give other shares.", "zero_of_the_shifts": "The blank only adds HfO₂ to HfO₂, which should shift nothing, yet its vacuum step lies 0.26 ± 0.05 V from that of the stack with no layer, for an unknown cause. So the zero of these shifts is unsure by about that much, and those from the blank were mostly more negative than the measured ones.", "threshold_shift_of_all_cells_V": {"mean": -0.823, "standard_error": 0.08, "cells": 124, "mean_from_the_stack_with_no_layer": -0.56}, "r2SCAN": {"vacuum_step_hafnia_less_silica_eV": -1.09, "slab_gap_eV": 3.618, "highest_filled_state_shares": {"O": 0.6, "Si": 0.01, "Hf": 0.03, "Y": 0.02, "Tl": 0.34}, "lowest_empty_state_shares": {"O": 0.34, "Si": 0.0, "Hf": 0.05, "Y": 0.03, "Tl": 0.59}, "threshold_shift_V": -0.055, "largest_force_left_eV_per_angstrom": 0.112, "dopants": {"Tl": {"effective_coordination_number": 4.44, "oxygen_bond_angstrom": 2.77, "share_of_its_oxygens_on_Si": 0.31, "share_of_its_oxygens_on_Hf": 0.69}, "Y": {"effective_coordination_number": 4.71, "oxygen_bond_angstrom": 2.214, "share_of_its_oxygens_on_Si": 0.56, "share_of_its_oxygens_on_Hf": 0.44}}, "Si_O_Si_bridges": 44, "oxygens_on_one_Si": 8, "O_O_bonds": 0}, "structure_from_the_learned_potentials": {"cell_angstrom": [10.5, 10.5, 29.0], "elements": "O O O O O O O O O Si O O Si Si O Si Si Si O O O O O O O Si O O O O O Si O O O O O O O O O O Si Si Si O Si O O O Si O O O Si Si O O Si Si Si O Si O Si Si O O Si O Si Si O Hf O O Hf Hf Hf O O Hf Hf O O O O Hf O O O O Hf Hf Hf Hf Hf O O O O Hf Hf O O O Hf O Hf O O O Hf Hf O O Hf O O Hf O Hf O O O Hf Hf O O O O O O Hf O O O O O O O O O O Y O O O Tl O Tl O Y O O Y Tl Tl O Y", "tags": "0110111011010100010100100010011100100001110011011111110100010000010011112111221212211112112211111122211222221222112122222212122111112212221211111111111111111111", "positions_angstrom": [[2.528, 2.356, 7.686], [2.771, 7.814, 11.118], [9.483, 0.557, 10.557], [9.384, 2.866, 5.413], [2.874, 2.864, 12.145], [1.101, 4.341, 11.023], [9.689, 0.005, 13.236], [5.701, 1.542, 8.071], [5.421, 4.012, 9.176], [1.699, 7.882, 9.873], [9.777, 0.232, 5.682], [0.619, 6.79, 10.353], [1.121, 2.605, 8.46], [9.552, 1.107, 12.082], [4.651, 5.591, 5.143], [5.046, 5.304, 8.297], [5.757, 1.38, 6.458], [9.793, 9.659, 9.745], [10.267, 6.33, 7.498], [8.284, 2.089, 12.53], [6.161, 8.542, 7.8], [0.676, 4.146, 8.303], [4.418, 1.816, 10.342], [8.3, 8.687, 6.131], [2.06, 7.514, 8.284], [2.782, 2.344, 6.067], [2.544, 5.743, 13.08], [6.246, 7.569, 5.358], [6.214, 5.723, 7.265], [8.885, 8.582, 10.59], [0.87, 9.29, 9.898], [10.474, 5.456, 10.896], [2.756, 3.814, 5.379], [6.211, 10.37, 5.984], [5.578, 2.556, 12.547], [10.495, 1.789, 7.618], [9.468, 9.701, 8.137], [2.093, 6.323, 5.974], [4.251, 1.66, 5.845], [4.348, 9.264, 9.601], [1.379, 2.07, 9.951], [6.373, 8.039, 10.478], [6.706, 8.83, 6.304], [8.045, 3.649, 5.999], [2.638, 7.301, 12.788], [5.562, 0.234, 17.883], [3.29, 5.213, 5.962], [4.147, 7.807, 13.231], [0.352, 2.086, 12.307], [4.773, 6.638, 9.145], [4.171, 1.902, 11.959], [6.953, 2.314, 10.3], [7.03, 9.423, 12.544], [9.782, 5.496, 12.331], [1.117, 7.121, 7.012], [7.016, 2.854, 11.82], [1.428, 1.684, 5.418], [7.371, 4.934, 5.171], [9.78, 4.975, 8.264], [1.456, 2.838, 11.378], [6.162, 5.963, 5.66], [6.855, 2.518, 6.023], [9.676, 9.382, 6.566], [8.59, 4.231, 7.439], [10.389, 1.69, 5.986], [5.372, 8.157, 9.144], [3.717, 4.89, 7.492], [0.492, 8.458, 6.321], [7.59, 8.292, 11.524], [9.304, 5.116, 9.797], [5.59, 2.416, 9.402], [8.234, 5.469, 12.792], [3.487, 9.098, 23.857], [2.753, 1.228, 16.551], [1.398, 1.73, 15.256], [4.411, 2.134, 15.801], [1.738, 2.697, 23.427], [1.738, 7.946, 23.424], [10.326, 4.309, 18.464], [6.99, 6.657, 23.793], [3.321, 1.981, 18.556], [3.487, 5.282, 22.326], [5.238, 7.945, 23.425], [2.848, 9.961, 15.797], [7.726, 6.987, 12.505], [5.899, 2.745, 18.553], [7.002, 5.441, 20.187], [10.492, 0.032, 22.326], [10.117, 9.458, 15.805], [10.184, 3.825, 16.545], [10.486, 3.847, 23.85], [5.237, 9.412, 22.037], [1.792, 1.261, 19.696], [5.066, 1.244, 19.6], [5.06, 6.624, 19.662], [7.202, 9.464, 18.277], [6.978, 4.453, 18.235], [5.496, 5.708, 17.975], [10.489, 6.658, 23.793], [3.489, 1.407, 23.799], [1.739, 4.161, 22.035], [6.102, 1.842, 16.608], [10.452, 9.523, 17.78], [8.74, 9.416, 22.033], [1.74, 1.435, 21.845], [8.741, 6.687, 21.839], [8.738, 2.695, 23.42], [10.489, 9.099, 23.851], [8.941, 1.475, 19.721], [6.985, 3.846, 23.846], [5.235, 1.433, 21.839], [6.989, 1.406, 23.79], [8.54, 6.828, 19.752], [1.91, 6.616, 19.486], [5.238, 6.684, 21.841], [7.298, 4.442, 11.929], [5.236, 2.696, 23.42], [8.737, 4.164, 22.032], [8.744, 1.436, 21.837], [10.488, 5.281, 22.325], [1.741, 6.683, 21.842], [6.988, 0.03, 22.324], [1.316, 0.472, 17.914], [3.488, 3.848, 23.852], [7.496, 1.183, 15.294], [6.987, 5.281, 22.325], [3.488, 0.03, 22.33], [10.381, 5.762, 20.13], [7.163, 3.561, 16.421], [7.024, 0.437, 20.112], [3.496, 5.442, 20.267], [3.481, 0.167, 20.279], [1.741, 9.41, 22.033], [8.739, 7.948, 23.421], [8.683, 5.698, 18.08], [3.488, 6.656, 23.797], [10.488, 1.406, 23.796], [5.236, 4.162, 22.03], [3.576, 7.722, 19.04], [6.989, 9.097, 23.85], [7.174, 8.859, 16.432], [0.366, 2.68, 19.546], [8.992, 8.527, 18.826], [0.997, 7.972, 18.294], [4.696, 9.251, 11.763], [8.283, 4.972, 14.302], [3.82, 0.495, 12.606], [1.494, 8.232, 13.423], [4.061, 7.926, 16.36], [8.706, 0.435, 18.012], [2.092, 4.286, 15.316], [6.67, 7.962, 19.524], [1.211, 10.138, 14.318], [1.574, 5.217, 18.149], [0.008, 0.154, 20.172], [8.837, 3.032, 15.137], [4.862, 5.406, 13.839], [10.005, 6.543, 15.751], [8.498, 3.272, 19.074], [8.076, 9.724, 14.675]]}, "structure_after_r2SCAN": {"cell_angstrom": [10.5, 10.5, 29.0], "elements": "O O O O O O O O O Si O O Si Si O Si Si Si O O O O O O O Si O O O O O Si O O O O O O O O O O Si Si Si O Si O O O Si O O O Si Si O O Si Si Si O Si O Si Si O O Si O Si Si O Hf O O Hf Hf Hf O O Hf Hf O O O O Hf O O O O Hf Hf Hf Hf Hf O O O O Hf Hf O O O Hf O Hf O O O Hf Hf O O Hf O O Hf O Hf O O O Hf Hf O O O O O O Hf O O O O O O O O O O Y O O O Tl O Tl O Y O O Y Tl Tl O Y", "tags": "0110111011010100010100100010011100100001110011011111110100010000010011112111221212211112112211111122211222221222112122222212122111112212221211111111111111111111", "positions_angstrom": [[2.528, 2.356, 7.686], [2.713, 7.913, 11.101], [9.463, 0.68, 10.49], [9.384, 2.866, 5.413], [2.947, 2.974, 12.071], [0.923, 4.304, 11.204], [9.336, 0.16, 13.171], [5.701, 1.542, 8.071], [5.371, 4.014, 9.187], [1.663, 7.917, 9.847], [9.777, 0.232, 5.682], [0.635, 6.769, 10.306], [1.121, 2.605, 8.46], [9.5, 1.245, 12.018], [4.651, 5.591, 5.143], [5.046, 5.304, 8.297], [5.757, 1.38, 6.458], [9.76, 9.741, 9.74], [10.267, 6.33, 7.498], [8.409, 2.463, 12.383], [6.161, 8.542, 7.8], [0.676, 4.146, 8.303], [4.533, 1.773, 10.381], [8.3, 8.687, 6.131], [2.06, 7.514, 8.284], [2.782, 2.344, 6.067], [2.335, 6.009, 13.174], [6.246, 7.569, 5.358], [6.214, 5.723, 7.265], [8.796, 8.722, 10.583], [0.818, 9.317, 9.896], [10.414, 5.508, 10.926], [2.756, 3.814, 5.379], [6.211, 10.37, 5.984], [5.667, 2.832, 12.45], [10.495, 1.789, 7.618], [9.468, 9.701, 8.137], [2.093, 6.323, 5.974], [4.251, 1.66, 5.845], [4.241, 9.278, 9.48], [1.418, 2.12, 9.956], [6.277, 8.111, 10.445], [6.706, 8.83, 6.304], [8.045, 3.649, 5.999], [2.486, 7.542, 12.785], [4.906, 0.437, 17.718], [3.29, 5.213, 5.962], [3.988, 8.064, 13.23], [0.478, 1.907, 12.313], [4.753, 6.638, 9.136], [4.287, 2.048, 11.983], [7.034, 2.453, 10.216], [6.817, 9.671, 12.375], [9.668, 5.786, 12.308], [1.117, 7.121, 7.012], [7.079, 3.142, 11.674], [1.428, 1.684, 5.418], [7.371, 4.934, 5.171], [9.78, 4.975, 8.264], [1.48, 2.832, 11.409], [6.162, 5.963, 5.66], [6.855, 2.518, 6.023], [9.676, 9.382, 6.566], [8.59, 4.231, 7.439], [10.389, 1.69, 5.986], [5.302, 8.174, 9.106], [3.717, 4.89, 7.492], [0.492, 8.458, 6.321], [7.463, 8.495, 11.473], [9.292, 5.124, 9.791], [5.625, 2.431, 9.389], [8.112, 5.744, 12.733], [2.873, 9.285, 23.634], [2.443, 1.294, 16.456], [1.108, 1.837, 15.193], [4.034, 2.289, 15.634], [1.124, 2.884, 23.204], [1.125, 8.133, 23.202], [9.739, 4.511, 18.27], [6.376, 6.844, 23.571], [2.757, 2.282, 18.411], [2.873, 5.469, 22.104], [4.624, 8.132, 23.203], [2.49, 10.041, 15.676], [7.613, 7.28, 12.555], [5.403, 2.912, 18.34], [6.396, 5.629, 19.954], [9.878, 0.22, 22.103], [9.614, 9.592, 15.731], [9.762, 3.907, 16.405], [9.872, 4.035, 23.628], [4.623, 9.6, 21.814], [1.214, 1.49, 19.478], [4.467, 1.494, 19.408], [4.44, 6.778, 19.429], [6.57, 9.677, 18.144], [6.401, 4.652, 17.985], [4.861, 5.833, 17.743], [9.875, 6.846, 23.57], [2.875, 1.595, 23.576], [1.125, 4.349, 21.812], [5.72, 1.954, 16.421], [9.866, 9.759, 17.729], [8.126, 9.604, 21.81], [1.126, 1.622, 21.622], [8.127, 6.874, 21.616], [8.124, 2.882, 23.197], [9.875, 9.287, 23.628], [8.334, 1.711, 19.516], [6.371, 4.033, 23.624], [4.621, 1.621, 21.616], [6.375, 1.594, 23.567], [7.938, 7.009, 19.527], [1.315, 6.822, 19.327], [4.624, 6.872, 21.619], [7.268, 4.745, 11.741], [4.622, 2.883, 23.198], [8.124, 4.352, 21.809], [8.13, 1.624, 21.614], [9.874, 5.468, 22.102], [1.127, 6.871, 21.619], [6.374, 0.217, 22.102], [0.874, 0.583, 17.736], [2.874, 4.036, 23.63], [7.101, 1.38, 15.062], [6.373, 5.469, 22.102], [2.874, 0.218, 22.108], [9.774, 5.944, 19.938], [6.676, 3.729, 16.206], [6.418, 0.622, 19.911], [2.884, 5.593, 20.05], [2.881, 0.387, 20.062], [1.127, 9.597, 21.81], [8.126, 8.136, 23.199], [8.111, 5.906, 17.85], [2.874, 6.844, 23.574], [9.874, 1.594, 23.574], [4.622, 4.35, 21.808], [2.959, 7.912, 18.898], [6.375, 9.285, 23.627], [6.525, 9.174, 16.259], [-0.247, 2.872, 19.345], [8.349, 8.774, 18.71], [0.332, 8.156, 18.161], [4.558, 9.426, 11.655], [8.041, 5.21, 14.217], [4.027, 0.682, 12.719], [1.305, 8.512, 13.275], [3.879, 8.107, 16.004], [8.063, 0.687, 17.807], [1.88, 4.42, 15.49], [6.035, 8.12, 19.281], [0.789, 10.292, 14.311], [0.983, 5.458, 17.944], [-0.598, 0.349, 19.906], [8.413, 3.229, 14.979], [4.644, 5.515, 13.78], [10.094, 6.809, 15.641], [7.918, 3.512, 18.893], [7.647, 9.893, 14.556]]}, "run_times": ["melt and quench of 2 cells with the learned potential PET-MAD, 64 runs (160 atoms): 2,143 to 5,660 s each on 4 vCPUs (AMD EPYC, Intel Xeon).", "r²SCAN relaxation, 124 runs (160 atoms): 97 to 1,588 s each on 16 vCPUs (AMD EPYC, Intel Xeon).", "HSE06 single point, 4 runs (160 atoms): 531 to 1,010 s each on 16 vCPUs (AMD EPYC, Intel Xeon)."]}